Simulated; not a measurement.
{"formula": "TlCdMoF7", "space_group": "Cmcm", "property": "a calculation that gave no result", "of": {"calculation": "magnetocrystalline anisotropy", "settings": {"functional": "r2SCAN", "self-consistent": false}}, "method": {"name": "magnetocrystalline anisotropy, for the crystal as relaxed in r²SCAN+U (U = 2.7 eV on Mo)", "program": "dft"}, "notes": ["The remaining notes are on the crystal's structure and ground state.", "The gap in r²SCAN+U may be too narrow, but a U on Mo or W can also open a gap in a crystal that is really a metal.", "r²SCAN+U can choose the wrong magnetic order, or give one to a crystal that really has none."], "caution": "The crystal's structure or ground state is in some doubt; see the notes after the results.", "structure": {"cell": {"a": 6.756, "b": 10.905, "c": 8.46}, "sites": [["Tl", "4a", 0, 0, 0], ["Cd", "4c", 0, 0.3095, 0.25], ["Mo", "4c", 0, 0.6956, 0.25], ["F", "4c", 0, 0.5144, 0.25], ["F", "8f", 0, 0.298, 0.5118], ["F", "8g", 0.1731, 0.8488, 0.25], ["F", "8g", 0.2109, 0.1428, 0.25]], "relaxed_in": "r²SCAN+U (U = 2.7 eV on Mo)", "starting_structure": "a calculated one from the Open Quantum Materials Database"}, "ground_state": {"method": "r²SCAN+U", "program": "dft", "energy_above_hull_meV_per_atom": 0, "magnetic_order": "ferromagnetic", "kind_of_order_is_decided_in_this_method": false}, "notes_on_the_results": {"notes": ["The anisotropy is not settled, since the spins' response to spin–orbit coupling could not be solved in second variation. Self-consistent runs, which don't need that response, weren't made.", "The remaining notes are on the crystal's structure and ground state.", "The magnetic order is undecided, since the lowest states are too close to rank with confidence.", "The gap depends on the order: in r²SCAN+U and on the same k-points, another state, with opposed spins and no net moment, has a gap that is 0.16 eV wider."]}, "run_times": {"this_calculation": ["r²SCAN single point with force-theorem magnetic anisotropy, stopped by an error (20 atoms, 45 k-points, spin-polarised): 23 s on 16 vCPUs (Intel Xeon).", "r²SCAN single point (20 atoms, 45 k-points, spin-polarised): 24 s on 4 vCPUs (AMD EPYC).", "pymatgen, Ewald sums of magnetic dipoles: 1 s on 4 vCPUs (AMD EPYC).", "Together these used 7.8 vCPU-minutes."]}}